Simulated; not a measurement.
{"material": "amorphous Si₅₆Al₃₆Mg₈ oxide", "family": "silicate glasses and oxynitrides", "design": {"base": "Si", "second": "Al", "second_percent": 36, "third": "Mg", "third_percent": 8, "fourth": null, "fourth_percent": 0, "nitrogen": 0}, "nominal_atomic_percent": {"Al": 13.14, "Mg": 2.92, "O": 63.5, "Si": 20.44}, "method": "One cell of this glass, which learned potentials quenched from the melt and DFT then relaxed. One cell's values scatter about the glass's. Springs kept the hot anions from pairing. So fast a quench leaves more disorder than a real glass has, and the composition may really crystallise or unmix. VASP then calculated the cells in r²SCAN+rVV10 at one k-point, without spin. A cell counts as relaxed if no force is over 0.15 eV/Å. A learned potential proposes how the ions follow a strain or a field, and directions in which it slides are pinned. That can leave one cell's modulus a fifth too high. The moduli are Voigt's averages, an upper bound. Neighbours are counted within 1.32 times the cation's usual distance to its three nearest anions, and their means are over the cations. The mean bond length averages each kind of bond's median. The formation energy is from the elements' crystals and molecules, whose runs had their own cutoff and k-meshes, with no correction. The electrons' responses are plain r²SCAN's. The spectrum is of independent electrons on a finer mesh, with the empty bands raised by HSE06's shift. Tauc's line is fitted where α is 30,000 to 200,000 per cm, and no gap is given where it ends well below the cells' lowest transitions. The index is at 633 nm, from ε∞ in a finite field, with that spectrum's dispersion.", "check_against_measurements": {"summary": "Against measurements on dense films and bulk glasses of oxides and oxynitrides, this method's mean error, and its root-mean-square error in a change, were: density 1% low and 5% (45 cases); Young's modulus 18% low and 21% (29 cases); index 1% high and 3% (34 cases); dielectric constant κ 3% low and 37% (76 cases); Tauc gap 13% low and 23% (31 cases, and 1 with no value). Over amorphous materials of all sorts, they were 1% high and 2% for 50 bond lengths, and 1% high and 13% for 53 coordination numbers. No formation energy or thermal conductivity was compared.", "properties": {"density": {"bar": "met", "least_change_taken_as_resolved": "12%"}, "Young's modulus": {"bar": "missed, with an error in a change of 21% (23% among films), against a bar of 11% and 64% for predicting no change", "least_change_taken_as_resolved": "26%"}, "refractive index": {"bar": "missed, with an error in a change of 4.1% among films, against a bar of 3.5% and 19% for predicting no change", "least_change_taken_as_resolved": "7%"}, "dielectric constant κ": {"bar": "missed, with an error in a change of 37% (45% among films), against a bar of 15% and 90% for predicting no change", "least_change_taken_as_resolved": "57%"}, "Tauc gap": {"bar": "missed, with an error in a change of 23%, against a bar of 9% and 39% for predicting no change", "least_change_taken_as_resolved": "26%"}, "mean bond length": {"bar": "missed, with an error in a change of 2.7% among films, against a bar of 2% and 22% for predicting no change", "least_change_taken_as_resolved": "4%"}, "mean coordination number": {"bar": "missed, with an error in a change of 13% (15% among films), against a bar of 10% and 69% for predicting no change", "least_change_taken_as_resolved": "17%"}}}, "atoms_in_the_cell": {"Al": 14, "Mg": 3, "O": 66, "Si": 21}, "density_g_per_cm3": 2.677, "youngs_modulus_gpa": 108.717, "mean_coordination": 4.237, "mean_bond_length_angstrom": 1.727, "formation_energy_ev_per_atom": -3.041, "static_dielectric_constant": 6.048, "refractive_index": 1.569, "tauc_gap_ev": 6.584, "bulk_modulus_gpa": 80.869, "shear_modulus_gpa": 42.603, "electronic_dielectric_constant": 2.431, "hse06_gap_between_levels_at_gamma_ev": 5.781, "failures": [], "structure_from_the_learned_potential": {"cubic_cell_side_angstrom": 10.934, "positions_angstrom": {"Al": [[10.868, 4.413, 10.351], [10.029, 10.733, 10.54], [9.386, 6.615, 3.459], [5.285, 2.504, 10.676], [9.075, 10.246, 6.352], [10.315, 6.09, 7.925], [6.262, 10.801, 1.357], [4.592, 9.134, 3.446], [1.108, 4.488, 4.167], [2.275, 9.857, 9.628], [5.869, 8.091, 7.613], [8.612, 2.936, 10.745], [3.013, 1.437, 8.978], [2.04, 1.619, 3.584]], "Mg": [[3.077, 10.207, 6.298], [5.375, 5.399, 6.853], [3.723, 6.328, 3.731]], "O": [[10.227, 10.335, 5.066], [0.63, 2.232, 2.705], [4.319, 3.144, 6.777], [4.178, 6.331, 10.814], [0.38, 6.622, 6.666], [5.372, 1.089, 6.409], [4.766, 10.291, 4.722], [1.141, 7.532, 1.55], [8.823, 2.224, 4.097], [7.012, 9.6, 0.418], [6.664, 3.134, 2.891], [9.027, 4.942, 3.951], [5.056, 0.945, 0.584], [10.733, 2.783, 0.039], [1.552, 8.799, 5.505], [4.836, 6.796, 8.257], [7.344, 10.151, 5.936], [8.986, 2.421, 1.598], [0.901, 9.732, 3.026], [2.624, 10.872, 8.107], [2.897, 8.23, 9.379], [3.029, 1.017, 2.312], [10.646, 0.385, 1.064], [6.923, 8.68, 8.821], [4.969, 9.469, 7.006], [2.723, 5.527, 8.773], [4.16, 5.186, 5.333], [5.365, 7.65, 3.936], [6.925, 1.441, 8.182], [2.809, 5.564, 1.97], [9.163, 4.776, 10.772], [9.701, 8.994, 7.45], [6.547, 5.39, 4.301], [0.445, 5.052, 2.655], [2.064, 2.87, 8.928], [0.244, 4.63, 8.599], [8.646, 5.578, 7.826], [2.886, 0.476, 10.486], [10.548, 7.219, 9.223], [7.741, 7.066, 10.686], [2.53, 9.655, 0.931], [8.514, 3.515, 6.188], [2.021, 4.195, 6.647], [6.458, 3.872, 7.643], [4.696, 2.075, 8.983], [8.795, 3.087, 8.738], [7.429, 5.283, 1.646], [1.869, 6.099, 4.618], [5.047, 5.227, 2.302], [1.842, 0.354, 4.874], [8.016, 7.56, 4.052], [9.139, 9.242, 10.078], [0.419, 9.857, 9.555], [9.354, 0.7, 7.408], [2.583, 3.236, 4.374], [4.155, 3.698, 0.329], [1.108, 5.392, 0.096], [10.659, 7.482, 4.24], [8.893, 1.052, 10.012], [10.907, 3.61, 5.104], [9.52, 6.759, 1.698], [6.437, 7.04, 6.275], [6.914, 2.93, 10.784], [3.079, 8.286, 3.155], [7.284, 0.618, 2.508], [4.789, 10.009, 1.947]], "Si": [[0.766, 10.035, 4.611], [10.631, 1.94, 1.458], [3.58, 0.125, 1.108], [7.874, 2.053, 2.821], [9.346, 3.623, 4.797], [5.79, 10.51, 6.001], [5.598, 2.275, 7.558], [1.241, 5.922, 1.579], [3.333, 3.881, 5.742], [4.065, 5.138, 0.985], [8.108, 4.106, 7.6], [6.513, 4.735, 2.824], [6.68, 6.992, 4.653], [1.839, 4.29, 8.239], [3.598, 6.776, 9.342], [8.504, 6.032, 0.73], [10.256, 8.732, 8.901], [8.479, 1.448, 8.464], [1.889, 8.795, 2.164], [0.878, 7.228, 5.291], [7.572, 8.611, 10.259]]}}, "structure_relaxed_by_dft": {"cubic_cell_side_angstrom": 10.916, "positions_angstrom": {"Al": [[10.85, 4.388, 10.317], [10.01, 10.712, 10.532], [9.373, 6.605, 3.449], [5.275, 2.507, 10.657], [9.066, 10.229, 6.344], [10.302, 6.093, 7.913], [6.249, 10.777, 1.353], [4.582, 9.113, 3.434], [1.109, 4.475, 4.155], [2.271, 9.846, 9.642], [5.856, 8.077, 7.597], [8.598, 2.93, 10.73], [3.003, 1.437, 8.961], [2.041, 1.625, 3.583]], "Mg": [[3.064, 10.193, 6.3], [5.363, 5.387, 6.854], [3.716, 6.324, 3.717]], "O": [[10.21, 10.319, 5.051], [0.627, 2.234, 2.712], [4.331, 3.158, 6.756], [4.17, 6.328, 10.801], [0.394, 6.62, 6.659], [5.354, 1.087, 6.403], [4.768, 10.275, 4.7], [1.131, 7.515, 1.532], [8.8, 2.216, 4.105], [6.984, 9.567, 0.417], [6.641, 3.12, 2.894], [9.022, 4.939, 3.963], [5.055, 0.947, 0.58], [10.704, 2.769, 0.037], [1.557, 8.786, 5.489], [4.83, 6.785, 8.248], [7.338, 10.137, 5.925], [8.965, 2.42, 1.604], [0.91, 9.724, 3.012], [2.62, 10.848, 8.106], [2.883, 8.22, 9.364], [3.025, 1.016, 2.316], [10.611, 0.375, 1.084], [6.913, 8.674, 8.794], [4.953, 9.448, 6.985], [2.714, 5.521, 8.752], [4.158, 5.202, 5.32], [5.351, 7.634, 3.933], [6.918, 1.437, 8.167], [2.794, 5.55, 1.971], [9.154, 4.763, 10.752], [9.687, 8.972, 7.438], [6.539, 5.375, 4.297], [0.43, 5.035, 2.65], [2.051, 2.867, 8.914], [0.237, 4.624, 8.571], [8.633, 5.585, 7.822], [2.875, 0.503, 10.477], [10.551, 7.208, 9.221], [7.727, 7.042, 10.652], [2.52, 9.638, 0.9], [8.503, 3.508, 6.193], [2.023, 4.193, 6.625], [6.451, 3.871, 7.649], [4.686, 2.079, 8.97], [8.791, 3.082, 8.734], [7.419, 5.265, 1.643], [1.869, 6.082, 4.602], [5.036, 5.221, 2.296], [1.845, 0.359, 4.867], [8.003, 7.546, 4.036], [9.12, 9.225, 10.061], [0.416, 9.852, 9.55], [9.354, 0.702, 7.39], [2.587, 3.239, 4.357], [4.132, 3.688, 0.324], [1.107, 5.362, 0.089], [10.65, 7.47, 4.221], [8.873, 1.045, 10.003], [10.901, 3.588, 5.104], [9.505, 6.748, 1.691], [6.429, 7.029, 6.268], [6.901, 2.93, 10.767], [3.073, 8.266, 3.131], [7.275, 0.602, 2.509], [4.771, 9.987, 1.934]], "Si": [[0.77, 10.023, 4.598], [10.609, 1.934, 1.464], [3.576, 0.134, 1.103], [7.856, 2.043, 2.824], [9.336, 3.611, 4.803], [5.78, 10.492, 5.986], [5.593, 2.277, 7.547], [1.226, 5.904, 1.571], [3.337, 3.889, 5.724], [4.048, 5.13, 0.984], [8.099, 4.107, 7.603], [6.497, 4.724, 2.819], [6.669, 6.979, 4.647], [1.831, 4.284, 8.215], [3.587, 6.768, 9.327], [8.49, 6.016, 0.722], [10.248, 8.719, 8.892], [8.474, 1.443, 8.45], [1.883, 8.778, 2.142], [0.884, 7.218, 5.277], [7.556, 8.591, 10.234]]}}, "run_times": ["melt and quench on the learned potential PET-MAD-S 1.6 (with VASP's single points, to correct its pressure), 6 runs (96 to 104 atoms): 3,668 to 3,880 s each on 4 vCPUs (Intel Xeon).", "r²SCAN+rVV10 relaxation in VASP, 6 runs (96 to 104 atoms): 260 to 604 s each on 16 vCPUs (AMD EPYC).", "r²SCAN response to a field in VASP, 4 runs (96 to 104 atoms): 1,061 to 1,315 s each on 16 vCPUs (AMD EPYC, Intel Xeon).", "r²SCAN+rVV10 force constants in VASP, 4 runs (96 to 104 atoms): 426 to 529 s each on 16 vCPUs (AMD EPYC, Intel Xeon).", "r²SCAN+rVV10 elastic constants in VASP, 6 runs (96 to 104 atoms): 527 to 1,003 s each on 16 vCPUs (AMD EPYC, Intel Xeon).", "HSE06 levels in VASP, 4 runs (96 to 104 atoms): 167 to 301 s each on 16 vCPUs (AMD EPYC, Intel Xeon).", "r²SCAN optical spectrum in VASP, 4 runs (96 to 104 atoms): 293 to 701 s each on 16 vCPUs (AMD EPYC, Intel Xeon)."]}